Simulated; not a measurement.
{"formula": "BaNdZn3GaO7", "space_group": "P6_3mc", "property": "infrared spectrum", "method": {"name": "r²SCAN, from the harmonic vibrations at Γ and the Born charges", "program": "our DFT code", "known_error": "In our tests of r²SCAN on 200 measured infrared and Raman lines of 41 crystals, half of the frequencies were within 1.6% and nine in ten within 7%, soft ones worst, but no intensity was compared with a measurement; none of those tests used our PAW files with 4f in the core."}, "notes": ["By symmetry, the optical modes are 13E2, seen in Raman spectra alone; 9A1 + 12E1, seen in both Raman and infrared spectra; and 3A2 + 10B1 + 3B2, seen in neither.", "Only a few kinds of bond are examined in naming a mode's motion, so it may also stretch others.", "The lines are at their harmonic, transverse frequencies, and a negative one is imaginary. Stability away from Γ wasn't calculated. Intensities are areas, averaged over directions and for a mole of the formula as it's written. A relative one has the largest as 100, and is null where symmetry forbids the line. Brackets give the direction of the field that is absorbed. Only the main shares of the kinetic energy are given.", "The remaining notes are on the crystal's structure and ground state.", "Nd is calculated as trivalent, with its 4f electrons held in the core, so their moment and levels are left out. Its PAW file is pslibrary's, regenerated with an added f projector that was set by agreement with VASP.", "The gap in r²SCAN is usually too narrow, but the 4f levels that are left out, above all Pr's and Tb's, can really lie inside a wide gap, and make the real one narrower still."], "caution": "Some of these results are doubtful; see the notes after them.", "values": {"infrared_active_lines": 21, "strongest_line_cm-1": null, "as_calculated_for_the_unstable_structure": {"strongest_line_cm-1": 439, "its_intensity_km_per_mol": 1301, "total_intensity_km_per_mol": 7807, "highest_polar_longitudinal_frequency_cm-1": 692, "lines": [{"frequency_cm-1": -95, "symmetry": "B2", "relative_intensity": null, "raman_active": false, "kinetic_energy": "O 92%"}, {"frequency_cm-1": -82, "symmetry": "A2", "relative_intensity": null, "raman_active": false, "kinetic_energy": "O 95%"}, {"frequency_cm-1": -6, "symmetry": "E2", "relative_intensity": null, "raman_active": true, "kinetic_energy": "Ba 77%"}, {"frequency_cm-1": 16, "symmetry": "E1 (⊥ c)", "relative_intensity": 19, "raman_active": true, "kinetic_energy": "Ba 56%, O 32%"}, {"frequency_cm-1": 68, "symmetry": "B1", "relative_intensity": null, "raman_active": false, "kinetic_energy": "Ba 69%, Nd 23%"}, {"frequency_cm-1": 72, "symmetry": "E2", "relative_intensity": null, "raman_active": true, "kinetic_energy": "Nd 46%, Zn 20%"}, {"frequency_cm-1": 84, "symmetry": "E2", "relative_intensity": null, "raman_active": true, "kinetic_energy": "Zn 40%, O 29%, Ga 20%"}, {"frequency_cm-1": 94, "symmetry": "E1 (⊥ c)", "relative_intensity": 2, "raman_active": true, "kinetic_energy": "Zn 44%, O 33%"}, {"frequency_cm-1": 102, "symmetry": "A1 (∥ c)", "relative_intensity": 7, "raman_active": true, "kinetic_energy": "Ba 70%"}, {"frequency_cm-1": 104, "symmetry": "E2", "relative_intensity": null, "raman_active": true, "kinetic_energy": "Zn 72%"}, {"frequency_cm-1": 114, "symmetry": "E1 (⊥ c)", "relative_intensity": 0, "raman_active": true, "kinetic_energy": "O 41%, Nd 27%, Zn 21%"}, {"frequency_cm-1": 119, "symmetry": "A2", "relative_intensity": null, "raman_active": false, "kinetic_energy": "Zn 80%, O 20%"}, {"frequency_cm-1": 124, "symmetry": "B2", "relative_intensity": null, "raman_active": false, "kinetic_energy": "Zn 77%, O 23%"}, {"frequency_cm-1": 131, "symmetry": "B1", "relative_intensity": null, "raman_active": false, "kinetic_energy": "Ga 25%, Nd 25%, Zn 24%"}, {"frequency_cm-1": 140, "symmetry": "E1 (⊥ c)", "relative_intensity": 7, "raman_active": true, "kinetic_energy": "Zn 79%"}, {"frequency_cm-1": 154, "symmetry": "A1 (∥ c)", "relative_intensity": 0, "raman_active": true, "kinetic_energy": "Nd 61%, Ga 19%"}, {"frequency_cm-1": 156, "symmetry": "E2", "relative_intensity": null, "raman_active": true, "kinetic_energy": "Zn 50%, O 48%"}, {"frequency_cm-1": 167, "symmetry": "B1", "relative_intensity": null, "raman_active": false, "kinetic_energy": "Zn 69%, Nd 15%"}, {"frequency_cm-1": 176, "symmetry": "E2", "relative_intensity": null, "raman_active": true, "kinetic_energy": "O 63%, Nd 16%"}, {"frequency_cm-1": 186, "symmetry": "B1", "relative_intensity": null, "raman_active": false, "kinetic_energy": "Nd 28%, Ga 28%, Zn 27%"}, {"frequency_cm-1": 198, "symmetry": "E1 (⊥ c)", "relative_intensity": 68, "raman_active": true, "kinetic_energy": "O 38%, Zn 31%, Nd 30%"}, {"frequency_cm-1": 216, "symmetry": "E1 (⊥ c)", "relative_intensity": 3, "raman_active": true, "kinetic_energy": "Zn 42%, Ga 29%, O 28%"}, {"frequency_cm-1": 230, "symmetry": "A1 (∥ c)", "relative_intensity": 5, "raman_active": true, "kinetic_energy": "Zn 84%"}, {"frequency_cm-1": 238, "symmetry": "A1 (∥ c)", "relative_intensity": 65, "raman_active": true, "kinetic_energy": "O 81%"}, {"frequency_cm-1": 242, "symmetry": "E2", "relative_intensity": null, "raman_active": true, "kinetic_energy": "Zn 54%, O 19%, Nd 18%"}, {"frequency_cm-1": 260, "symmetry": "A1 (∥ c)", "relative_intensity": 12, "raman_active": true, "kinetic_energy": "Zn 53%, Ga 35%"}, {"frequency_cm-1": 264, "symmetry": "B1", "relative_intensity": null, "raman_active": false, "kinetic_energy": "Zn 67%, Ga 26%"}, {"frequency_cm-1": 274, "symmetry": "E2", "relative_intensity": null, "raman_active": true, "kinetic_energy": "O 46%, Ga 36%, Zn 15%"}, {"frequency_cm-1": 275, "symmetry": "E1 (⊥ c)", "relative_intensity": 15, "raman_active": true, "kinetic_energy": "O 47%, Ga 24%, Zn 22%"}, {"frequency_cm-1": 326, "symmetry": "B1", "relative_intensity": null, "raman_active": false, "kinetic_energy": "O 90%"}, {"frequency_cm-1": 390, "symmetry": "E2", "relative_intensity": null, "raman_active": true, "kinetic_energy": "O 90%", "motion": "stretches Zn–O"}, {"frequency_cm-1": 397, "symmetry": "E1 (⊥ c)", "relative_intensity": 86, "raman_active": true, "kinetic_energy": "O 88%", "motion": "stretches Zn–O"}, {"frequency_cm-1": 435, "symmetry": "E2", "relative_intensity": null, "raman_active": true, "kinetic_energy": "O 90%", "motion": "stretches Zn–O"}, {"frequency_cm-1": 435, "symmetry": "E1 (⊥ c)", "relative_intensity": 67, "raman_active": true, "kinetic_energy": "O 91%", "motion": "stretches Zn–O"}, {"frequency_cm-1": 439, "symmetry": "A1 (∥ c)", "relative_intensity": 100, "raman_active": true, "kinetic_energy": "O 89%", "motion": "stretches Zn–O"}, {"frequency_cm-1": 478, "symmetry": "E2", "relative_intensity": null, "raman_active": true, "kinetic_energy": "O 88%", "motion": "stretches Zn–O"}, {"frequency_cm-1": 485, "symmetry": "E1 (⊥ c)", "relative_intensity": 48, "raman_active": true, "kinetic_energy": "O 90%", "motion": "stretches Zn–O"}, {"frequency_cm-1": 514, "symmetry": "B2", "relative_intensity": null, "raman_active": false, "kinetic_energy": "O 85%, Zn 15%", "motion": "stretches Zn–O"}, {"frequency_cm-1": 514, "symmetry": "A2", "relative_intensity": null, "raman_active": false, "kinetic_energy": "O 85%, Zn 15%", "motion": "stretches Zn–O"}, {"frequency_cm-1": 528, "symmetry": "B1", "relative_intensity": null, "raman_active": false, "kinetic_energy": "O 94%", "motion": "stretches Zn–O"}, {"frequency_cm-1": 558, "symmetry": "E2", "relative_intensity": null, "raman_active": true, "kinetic_energy": "O 95%", "motion": "stretches Zn–O"}, {"frequency_cm-1": 560, "symmetry": "A1 (∥ c)", "relative_intensity": 2, "raman_active": true, "kinetic_energy": "O 93%", "motion": "stretches Ga–O and Zn–O"}, {"frequency_cm-1": 564, "symmetry": "E1 (⊥ c)", "relative_intensity": 33, "raman_active": true, "kinetic_energy": "O 97%", "motion": "stretches Zn–O"}, {"frequency_cm-1": 568, "symmetry": "B1", "relative_intensity": null, "raman_active": false, "kinetic_energy": "O 90%", "motion": "stretches Zn–O"}, {"frequency_cm-1": 599, "symmetry": "A1 (∥ c)", "relative_intensity": 6, "raman_active": true, "kinetic_energy": "O 98%"}, {"frequency_cm-1": 623, "symmetry": "E1 (⊥ c)", "relative_intensity": 53, "raman_active": true, "kinetic_energy": "O 86%", "motion": "stretches Ga–O"}, {"frequency_cm-1": 625, "symmetry": "B1", "relative_intensity": null, "raman_active": false, "kinetic_energy": "O 90%", "motion": "stretches Ga–O"}, {"frequency_cm-1": 628, "symmetry": "E2", "relative_intensity": null, "raman_active": true, "kinetic_energy": "O 88%", "motion": "stretches Ga–O"}, {"frequency_cm-1": 689, "symmetry": "A1 (∥ c)", "relative_intensity": 2, "raman_active": true, "kinetic_energy": "O 98%", "motion": "stretches Ga–O"}, {"frequency_cm-1": 694, "symmetry": "B1", "relative_intensity": null, "raman_active": false, "kinetic_energy": "O 98%", "motion": "stretches Ga–O"}]}}, "structure": {"cell": {"a": 6.419, "c": 10.514}, "sites": [["Ba", "2b", "1/3", "2/3", 0], ["Nd", "2b", "1/3", "2/3", 0.3438], ["Zn", "6c", 0.1692, 0.8308, 0.6562], ["Ga", "2a", 0, 0, 0.4068], ["O", "2a", 0, 0, 0.2282], ["O", "6c", 0.1549, 0.8451, 0.4673], ["O", "6c", 0.4945, 0.5055, 0.199]], "relaxed_in": "r²SCAN", "starting_structure": "a calculated one from the Open Quantum Materials Database"}, "ground_state": {"method": "r²SCAN", "program": "our DFT code", "energy_above_hull_meV_per_atom": 5, "magnetic_order_without_4f_moments": "none"}, "notes_on_the_results": {"notes": ["The second strongest line, at 397 cm⁻¹, is 86% as strong as the strongest, so a small error could make them change places. No line or strength counts as a value, since the structure is unstable.", "The Born charges, as means over directions and each element's atoms, are 2.67 for Ba, 4.07 for Nd, 2.02 for Zn, 2.70 for Ga and −2.22 for O. A line's dipole needn't follow from the mean Born charges, since their principal values run from −2.69 to −1.67 for O.", "An imaginary frequency means that in r²SCAN the crystal would distort along that vibration. Moving the atoms along the vibration at 95i cm⁻¹ would lower the space group to P31c.", "The polar mode at 16 cm⁻¹ is so soft that a small error in the forces would move it far."]}, "run_times": {"this_property": ["Our DFT code, r²SCAN DFPT Γ-point phonons, permittivity and Born charges with their ground state (26 atoms, 75 k-points, 144-point k-mesh for the field's response in a reduced basis): 38 min on 16 vCPUs (Intel Xeon)."]}}